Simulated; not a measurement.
{"formula": "In5Ga6", "space_group": "C2/m", "property": "optical response and colour of a metal", "method": {"name": "r²SCAN", "program": "dft", "known_error": "In our tests on 21 metals, its reflectance near 633 nm missed the measured one by 4 percentage points in the median, but by 19 to 28 in copper, TiN and AuAl₂, and in an earlier test by 38 in VN."}, "notes": ["The spectrum is that of independent particles, without local fields or spin–orbit coupling. The free electrons' damping isn't calculated, but taken as 0.1 eV. The transitions between bands are smeared by 0.1 eV, and their lifetimes, which would smooth peaks and dips, are left out.", "A reflectance is a flat surface's at normal incidence, and the colour is that of its mirror reflection in daylight. They and ε are means over polarisations. The film is free-standing and has that mean ε, and the sunlight is AM1.5G. The sphere is far smaller than the wavelength, and a value for a range is a mean over photon energy.", "The lowest plasmon is taken as the first energy at which ε₁ rises through zero with an ε₂ under 2, or under 5 if that zero is sharp. The strongest peak of energy loss can lie far higher. Over 8 eV ε₁ often grazes zero, so the plasmon can be many eV wide, and another zero could have counted. Its energy hasn't been tested against measurement."], "values": {"unscreened_plasma_energy_of_free_electrons_eV": 6.61, "least_unscreened_plasma_energy_over_polarisations_eV": 6.06, "polarisation_of_plasmon_and_onset": "in the direction in which the crystal conducts best", "lowest_plasmon_eV": 12.24, "interband_onset_eV": null, "reflectance_percent": {"450 nm": 87, "550 nm": 86, "633 nm": 86, "650 nm": 86}, "permittivity_at_633_nm": {"ε1": -42, "ε2": 26}, "interband_ε2": {"0.5 eV": 240, "0.75 eV": 157, "1 eV": 105, "1.25 eV": 69, "1.5 eV": 46, "2 eV": 24, "3 eV": 7.4, "5 eV": 1.7}, "plasmonic_quality_−ε1/ε2_at_633_nm": 1.6, "colour_CIELAB": {"L*": 94, "a*": 0, "b*": -1, "C*": 1}, "sunlight_absorbed_by_an_opaque_piece_percent": 13, "daylight_through_a_10_nm_film_percent": 11, "width_of_hyperbolic_range_eV": 0.0, "absorption_of_a_small_sphere_in_water_um2_per_um3": {"400 to 700 nm": 4.2, "700 to 1350 nm": 1.2}, "mean_interband_ε2_from_800_to_2500_nm": 113}, "structure": {"cell": {"a": 6.376, "b": 11.45, "c": 7.025, "beta": 108.57}, "sites": [["In", "2a", 0, 0, 0], ["In", "4g", 0, 0.2745, 0], ["In", "4h", 0, 0.1443, 0.5], ["Ga", "4i", 0.3459, 0, 0.7878], ["Ga", "8j", 0.1547, 0.3769, 0.6845]], "relaxed_in": "r²SCAN", "starting_structure": "a calculated one from the Alexandria database"}, "ground_state": {"method": "r²SCAN", "program": "dft", "energy_above_hull_meV_per_atom": 75, "magnetic_order": "none"}, "notes_on_the_results": {"notes": ["The free electrons' plasma energy is 6.61 eV (7.5 at 50° from c, 6.1 at 31° from a and 6.1 along b). The plasmon is given for light polarised in the direction in which the crystal conducts best. With the transitions between bands, the lowest plasmon lies at 12.24 eV, where that polarisation's ε₁ rises through zero and ε₂, with the free electrons' part, is 0.13.", "For light polarised in the direction in which the crystal conducts best, the ε₂ of the transitions between bands is already over 1 at 0.3 eV, the lowest energy that is looked at, so no onset is given. A clear window, in which it stays under 1 just above the plasmon, is looked for only where the plasmon lies under 5 eV.", "At 633 nm, depending on the polarisation, the reflectance runs from 85 to 88%, a contrast of 4 points by the unrounded values.", "The absorption of a small sphere of it in water has no strong, clear peak between 0.5 and 5 eV, but rises to 63 μm² per μm³ by 5 eV. The sphere's plasmon needs ε₁ near −3.5 and a small ε₂."]}, "run_times": {"this_property": ["r²SCAN single point with independent-particle optics (11 atoms, 294 k-points, 143 bands, k·p interpolation between the k-points): 51 s on 16 vCPUs (AMD EPYC)."]}}